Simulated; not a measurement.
{"formula": "GdRu2P2", "space_group": "I4/mmm", "property": "Mössbauer parameters", "of": {"nucleus": "155Gd"}, "method": {"name": "r²SCAN", "program": "dft", "known_error": "In our tests its isomer shifts missed 17 measured ones by 0.02 mm/s on average, of a range of 0.7."}, "notes": ["The parameters are for atoms at rest. Velocities are for the γ ray of 86.5 keV. The coupling is eQVzz, for the ground level's tabulated quadrupole moment Q of +1270 mb (Stone, IAEA, INDC(NDS)-0833, 2021).", "The isomer shift is against a source in SmPd₃, from the density at the nucleus by a straight line that is fitted to the measured shifts of 17 sites. Thirteen of those sites are in closely related silicides, and none is in an oxide. In our tests on three metals, Vzz was 0.4 to 1.6 times the measured one.", "Spin–orbit coupling is left out, which can move the gradients at and beside Gd. In our tests it moved some heavy elements' by next to nothing, and Bi's in Bi₂Se₃ by over half.", "The gradients are those of the magnetic state, whose order, uneven filling of the orbitals or slight distortion can give a site a gradient or an asymmetry that the structure's symmetry forbids.", "The remaining notes are on the crystal's structure and ground state.", "r²SCAN can choose the wrong magnetic order in a metal."], "values": {"sites": {"Gd": {"isomer_shift_mm_per_s": 0.56, "quadrupole_coupling_mm_per_s": -3.27, "Vzz_1e21_V_per_m2": -7.42, "asymmetry": 0, "Vzz_axis": "along c"}}}, "structure": {"cell": {"a": 4.037, "c": 9.676}, "sites": [["Gd", "2a", 0, 0, 0], ["Ru", "4d", 0, 0.5, 0.25], ["P", "4e", 0, 0, 0.3724]], "relaxed_in": "r²SCAN", "starting_structure": "a calculated one from the Materials Project"}, "ground_state": {"method": "r²SCAN", "program": "dft", "energy_above_hull_meV_per_atom": 0, "magnetic_order": "antiferromagnetic"}, "notes_on_the_results": {"notes": ["No hyperfine field is given, since in our tests at Eu and Gd its contact part was 3 to 8 times the whole measured field."]}, "run_times": {"this_property": ["r²SCAN single point with electric field gradients, 2 runs (10 atoms, spin-polarised): 28 s (1,152 k-points) and 38 s (2,400 k-points) on 16 vCPUs (AMD EPYC)."]}}